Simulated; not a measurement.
{"material": "amorphous Nb₀.₈Si₀.₂O₂.₀₆N₀.₂₃ on GaN", "family": "amorphous insulators on GaN and silicon carbide", "design": {"channel": "GaN", "host": "Nb", "guest": "Si", "share": 0.2, "nitrogen": 0.1}, "what": "one periodic stack of amorphous Nb₀.₈Si₀.₂O₂.₀₆N₀.₂₃ and GaN(0001), with two interfaces", "formula": "Ga120Nb27H18N129O77Si7", "method": "Quenched from the melt with the learned potential PET-MAD, and partly relaxed in r²SCAN with the channel's inner planes held. The barriers use this stack's line-up, HSE06 edges for the channel, and dielectric-dependent PBE0 edges for the vibrating glass. The channel is two mirrored halves, whose backs are capped with hydrogen and face each other across a gap.", "check_against_measurements": {"summary": "Barriers for holes were compared with 18 photoemission values from three groups, mostly of simple oxides on GaN. A change of insulator within one group's values was 0.63 eV off, against 1.03 eV for predicting no change, but among the metal oxides alone it was hardly better than predicting no change. Barriers for electrons failed the same check (1.6 eV off, no better than no change), and oxynitrides, the interface's own dipole and the other properties are unchecked.", "properties": {"barrier for holes": {"bar": "missed, with an error in a change of 0.63 eV, where 0.5 was allowed and predicting no change gives 1.03", "least_change_taken_as_resolved": "0.65 eV"}}, "failed": {"barrier for electrons": "an error in a change of 1.63 eV, against a bar of 0.50 and 1.60 for predicting no change"}}, "known_limit": "Against 12 measured cases on GaN and SiC, ten of this method's conduction edges were within about 0.8 eV, as often high as low. MgO's was about 3 eV too low, and that of an oxide of Al and Ti 1.5 eV too high. So a change in the barrier for electrons between insulators was no better than predicting none.", "caveats": ["By our own rule, a cell is partly crystallised if its cations' strongest Bragg peak is over half a perfect crystal's. Glassy ones have 0.15 to 0.4 of it, and some lie between.", "The hybrid's gaps of these glasses can miss those of real films by about 2 eV either way. Silica's is 9.9 eV against a measured 8.9 (Afanas'ev and Stesmans, 2000), and MgO's barriers on GaN are 2.3 eV for holes and 0.1 for electrons, against a measured 1.2 and 2.8 (Supardan and colleagues, 2019)."], "quench_ps": 13.8, "partly_crystallised": false, "strongest_bragg_peak_of_the_cations": 0.242, "barriers_ev": {"electrons": 0.624, "holes": 1.063}, "r2scan_gap_at_one_k_point_ev": 2.406, "largest_force_left_ev_angstrom": 0.11, "structure_from_learned_potential": {"lattice_angstrom": [[9.567, 5.524, 0.0], [-9.567, 5.524, 0.0], [0.0, 0.0, 47.677]], "sites_fractional": [["Ga", 0.9974, 0.5042, 0.588], ["Ga", 0.1604, 0.8322, 0.5887], ["Ga", 0.9966, 0.9988, 0.5879], ["Ga", 0.1561, 0.3274, 0.592], ["Ga", 0.3315, 0.6703, 0.5878], ["Ga", 0.3293, 0.1674, 0.5868], ["Ga", 0.4963, 0.508, 0.5871], ["Ga", 0.6666, 0.8423, 0.5891], ["Ga", 0.4987, 0.0037, 0.5874], ["Ga", 0.663, 0.3417, 0.5887], ["Ga", 0.8318, 0.6709, 0.5879], ["Ga", 0.8306, 0.1737, 0.5882], ["N", 0.1661, 0.6688, 0.5745], ["N", 0.3294, 0.9997, 0.5756], ["N", 0.1621, 0.1681, 0.5752], ["N", 0.3224, 0.4959, 0.5762], ["N", 0.4993, 0.8375, 0.5745], ["N", 0.4944, 0.3375, 0.5748], ["N", 0.6671, 0.6746, 0.575], ["N", 0.8318, 0.0077, 0.575], ["N", 0.6649, 0.1749, 0.5752], ["N", 0.8294, 0.5031, 0.5743], ["N", 0.9968, 0.8336, 0.5737], ["N", 0.9992, 0.3372, 0.5759], ["Ga", 0.1667, 0.6671, 0.534], ["Ga", 0.3323, 0.9991, 0.5342], ["Ga", 0.1655, 0.1672, 0.5343], ["Ga", 0.3307, 0.4985, 0.5346], ["Ga", 0.5004, 0.8337, 0.5339], ["Ga", 0.4997, 0.3339, 0.5339], ["Ga", 0.6677, 0.6683, 0.534], ["Ga", 0.833, 0.0008, 0.5342], ["Ga", 0.667, 0.1683, 0.5341], ["Ga", 0.8328, 0.5004, 0.5339], ["Ga", 0.9996, 0.8331, 0.5336], ["Ga", 0.0007, 0.334, 0.5346], ["N", 0.0, 0.5, 0.5206], ["N", 0.1667, 0.8333, 0.5206], ["N", 0.0, 0.0, 0.5206], ["N", 0.1667, 0.3333, 0.5206], ["N", 0.3333, 0.6667, 0.5206], ["N", 0.3333, 0.1667, 0.5206], ["N", 0.5, 0.5, 0.5206], ["N", 0.6667, 0.8333, 0.5206], ["N", 0.5, 0.0, 0.5206], ["N", 0.6667, 0.3333, 0.5206], ["N", 0.8333, 0.6667, 0.5206], ["N", 0.8333, 0.1667, 0.5206], ["Ga", 0.0, 0.5, 0.4795], ["Ga", 0.1667, 0.8333, 0.4795], ["Ga", 0.0, 0.0, 0.4795], ["Ga", 0.1667, 0.3333, 0.4795], ["Ga", 0.3333, 0.6667, 0.4795], ["Ga", 0.3333, 0.1667, 0.4795], ["Ga", 0.5, 0.5, 0.4795], ["Ga", 0.6667, 0.8333, 0.4795], ["Ga", 0.5, 0.0, 0.4795], ["Ga", 0.6667, 0.3333, 0.4795], ["Ga", 0.8333, 0.6667, 0.4795], ["Ga", 0.8333, 0.1667, 0.4795], ["N", 0.1667, 0.6667, 0.4661], ["N", 0.3333, 1.0, 0.4661], ["N", 0.1667, 0.1667, 0.4661], ["N", 0.3333, 0.5, 0.4661], ["N", 0.5, 0.8333, 0.4661], ["N", 0.5, 0.3333, 0.4661], ["N", 0.6667, 0.6667, 0.4661], ["N", 0.8333, 1.0, 0.4661], ["N", 0.6667, 0.1667, 0.4661], ["N", 0.8333, 0.5, 0.4661], ["N", 0.0, 0.8333, 0.4661], ["N", 1.0, 0.3333, 0.4661], ["Ga", 0.1667, 0.6667, 0.4251], ["Ga", 0.3333, 1.0, 0.4251], ["Ga", 0.1667, 0.1667, 0.4251], ["Ga", 0.3333, 0.5, 0.4251], ["Ga", 0.5, 0.8333, 0.4251], ["Ga", 0.5, 0.3333, 0.4251], ["Ga", 0.6667, 0.6667, 0.4251], ["Ga", 0.8333, 1.0, 0.4251], ["Ga", 0.6667, 0.1667, 0.4251], ["Ga", 0.8333, 0.5, 0.4251], ["Ga", 0.0, 0.8333, 0.4251], ["Ga", 1.0, 0.3333, 0.4251], ["N", 0.0, 0.5, 0.4116], ["N", 0.1667, 0.8333, 0.4116], ["N", 0.0, 0.0, 0.4116], ["N", 0.1667, 0.3333, 0.4116], ["N", 0.3333, 0.6667, 0.4116], ["N", 0.3333, 0.1667, 0.4116], ["N", 0.5, 0.5, 0.4116], ["N", 0.6667, 0.8333, 0.4116], ["N", 0.5, 0.0, 0.4116], ["N", 0.6667, 0.3333, 0.4116], ["N", 0.8333, 0.6667, 0.4116], ["N", 0.8333, 0.1667, 0.4116], ["Ga", 0.0, 0.5, 0.3706], ["Ga", 0.1667, 0.8333, 0.3706], ["Ga", 0.0, 0.0, 0.3706], ["Ga", 0.1667, 0.3333, 0.3706], ["Ga", 0.3333, 0.6667, 0.3706], ["Ga", 0.3333, 0.1667, 0.3706], ["Ga", 0.5, 0.5, 0.3706], ["Ga", 0.6667, 0.8333, 0.3706], ["Ga", 0.5, 0.0, 0.3706], ["Ga", 0.6667, 0.3333, 0.3706], ["Ga", 0.8333, 0.6667, 0.3706], ["Ga", 0.8333, 0.1667, 0.3706], ["N", 0.1667, 0.6667, 0.3572], ["N", 0.3333, 1.0, 0.3572], ["N", 0.1667, 0.1667, 0.3572], ["N", 0.3333, 0.5, 0.3572], ["N", 0.5, 0.8333, 0.3572], ["N", 0.5, 0.3333, 0.3572], ["N", 0.6667, 0.6667, 0.3572], ["N", 0.8333, 1.0, 0.3572], ["N", 0.6667, 0.1667, 0.3572], ["N", 0.8333, 0.5, 0.3572], ["N", 0.0, 0.8333, 0.3572], ["N", 1.0, 0.3333, 0.3572], ["H", 0.3333, 1.0, 0.3358], ["H", 0.1667, 0.1667, 0.3358], ["H", 0.3333, 0.5, 0.3358], ["H", 0.5, 0.8333, 0.3358], ["H", 0.6667, 0.6667, 0.3358], ["H", 0.6667, 0.1667, 0.3358], ["H", 0.8333, 0.5, 0.3358], ["H", 0.0, 0.8333, 0.3358], ["H", 1.0, 0.3333, 0.3358], ["Ga", 0.0029, 0.5002, 0.0031], ["Ga", 0.1684, 0.828, 1.0], ["Ga", 0.0032, 0.9925, 0.9983], ["Ga", 0.1663, 0.328, 0.999], ["Ga", 0.3335, 0.661, 0.0019], ["Ga", 0.3402, 0.1642, 0.0001], ["Ga", 0.4999, 0.4982, 0.0019], ["Ga", 0.6659, 0.8306, 0.0021], ["Ga", 0.497, 0.9931, 0.9985], ["Ga", 0.6704, 0.3338, 0.9988], ["Ga", 0.8304, 0.6614, 0.0025], ["Ga", 0.8377, 0.1677, 0.9992], ["N", 0.1692, 0.6653, 0.0151], ["N", 0.3335, 0.9963, 0.0136], ["N", 0.1691, 0.1615, 0.0119], ["N", 0.3309, 0.4932, 0.0141], ["N", 0.5008, 0.8313, 0.0143], ["N", 0.5042, 0.3328, 0.0134], ["N", 0.6658, 0.6643, 0.0151], ["N", 0.8382, 0.9995, 0.0119], ["N", 0.6661, 0.1623, 0.0112], ["N", 0.8332, 0.4967, 0.0149], ["N", 0.0009, 0.8275, 0.0133], ["N", 0.0027, 0.3312, 0.0138], ["Ga", 0.1672, 0.6672, 0.0552], ["Ga", 0.3335, 0.9994, 0.0543], ["Ga", 0.1672, 0.166, 0.0537], ["Ga", 0.3326, 0.499, 0.0547], ["Ga", 0.4999, 0.8336, 0.0547], ["Ga", 0.501, 0.3332, 0.0544], ["Ga", 0.6664, 0.6663, 0.0554], ["Ga", 0.8347, 0.0004, 0.0539], ["Ga", 0.6663, 0.1659, 0.0534], ["Ga", 0.8327, 0.4992, 0.0551], ["Ga", 0.0008, 0.833, 0.0544], ["Ga", 0.0007, 0.3329, 0.0546], ["N", 0.0, 0.5, 0.0679], ["N", 0.1667, 0.8333, 0.0679], ["N", 0.0, 0.0, 0.0679], ["N", 0.1667, 0.3333, 0.0679], ["N", 0.3333, 0.6667, 0.0679], ["N", 0.3333, 0.1667, 0.0679], ["N", 0.5, 0.5, 0.0679], ["N", 0.6667, 0.8333, 0.0679], ["N", 0.5, 0.0, 0.0679], ["N", 0.6667, 0.3333, 0.0679], ["N", 0.8333, 0.6667, 0.0679], ["N", 0.8333, 0.1667, 0.0679], ["Ga", 0.0, 0.5, 0.1089], ["Ga", 0.1667, 0.8333, 0.1089], ["Ga", 0.0, 0.0, 0.1089], ["Ga", 0.1667, 0.3333, 0.1089], ["Ga", 0.3333, 0.6667, 0.1089], ["Ga", 0.3333, 0.1667, 0.1089], ["Ga", 0.5, 0.5, 0.1089], ["Ga", 0.6667, 0.8333, 0.1089], ["Ga", 0.5, 0.0, 0.1089], ["Ga", 0.6667, 0.3333, 0.1089], ["Ga", 0.8333, 0.6667, 0.1089], ["Ga", 0.8333, 0.1667, 0.1089], ["N", 0.1667, 0.6667, 0.1224], ["N", 0.3333, 1.0, 0.1224], ["N", 0.1667, 0.1667, 0.1224], ["N", 0.3333, 0.5, 0.1224], ["N", 0.5, 0.8333, 0.1224], ["N", 0.5, 0.3333, 0.1224], ["N", 0.6667, 0.6667, 0.1224], ["N", 0.8333, 1.0, 0.1224], ["N", 0.6667, 0.1667, 0.1224], ["N", 0.8333, 0.5, 0.1224], ["N", 0.0, 0.8333, 0.1224], ["N", 1.0, 0.3333, 0.1224], ["Ga", 0.1667, 0.6667, 0.1634], ["Ga", 0.3333, 1.0, 0.1634], ["Ga", 0.1667, 0.1667, 0.1634], ["Ga", 0.3333, 0.5, 0.1634], ["Ga", 0.5, 0.8333, 0.1634], ["Ga", 0.5, 0.3333, 0.1634], ["Ga", 0.6667, 0.6667, 0.1634], ["Ga", 0.8333, 1.0, 0.1634], ["Ga", 0.6667, 0.1667, 0.1634], ["Ga", 0.8333, 0.5, 0.1634], ["Ga", 0.0, 0.8333, 0.1634], ["Ga", 1.0, 0.3333, 0.1634], ["N", 0.0, 0.5, 0.1768], ["N", 0.1667, 0.8333, 0.1768], ["N", 0.0, 0.0, 0.1768], ["N", 0.1667, 0.3333, 0.1768], ["N", 0.3333, 0.6667, 0.1768], ["N", 0.3333, 0.1667, 0.1768], ["N", 0.5, 0.5, 0.1768], ["N", 0.6667, 0.8333, 0.1768], ["N", 0.5, 0.0, 0.1768], ["N", 0.6667, 0.3333, 0.1768], ["N", 0.8333, 0.6667, 0.1768], ["N", 0.8333, 0.1667, 0.1768], ["Ga", 0.0, 0.5, 0.2179], ["Ga", 0.1667, 0.8333, 0.2179], ["Ga", 0.0, 0.0, 0.2179], ["Ga", 0.1667, 0.3333, 0.2179], ["Ga", 0.3333, 0.6667, 0.2179], ["Ga", 0.3333, 0.1667, 0.2179], ["Ga", 0.5, 0.5, 0.2179], ["Ga", 0.6667, 0.8333, 0.2179], ["Ga", 0.5, 0.0, 0.2179], ["Ga", 0.6667, 0.3333, 0.2179], ["Ga", 0.8333, 0.6667, 0.2179], ["Ga", 0.8333, 0.1667, 0.2179], ["N", 0.1667, 0.6667, 0.2313], ["N", 0.3333, 1.0, 0.2313], ["N", 0.1667, 0.1667, 0.2313], ["N", 0.3333, 0.5, 0.2313], ["N", 0.5, 0.8333, 0.2313], ["N", 0.5, 0.3333, 0.2313], ["N", 0.6667, 0.6667, 0.2313], ["N", 0.8333, 1.0, 0.2313], ["N", 0.6667, 0.1667, 0.2313], ["N", 0.8333, 0.5, 0.2313], ["N", 0.0, 0.8333, 0.2313], ["N", 1.0, 0.3333, 0.2313], ["H", 0.3333, 1.0, 0.2527], ["H", 0.1667, 0.1667, 0.2527], ["H", 0.3333, 0.5, 0.2527], ["H", 0.5, 0.8333, 0.2527], ["H", 0.6667, 0.6667, 0.2527], ["H", 0.6667, 0.1667, 0.2527], ["H", 0.8333, 0.5, 0.2527], ["H", 0.0, 0.8333, 0.2527], ["H", 1.0, 0.3333, 0.2527], ["Si", 0.9512, 0.2086, 0.7924], ["Nb", 0.2809, 0.3145, 0.7777], ["Nb", 0.9489, 0.3903, 0.8482], ["O", 0.2367, 0.0, 0.92], ["O", 0.7186, 0.5352, 0.9149], ["Nb", 0.5203, 0.7137, 0.7725], ["O", 0.3586, 0.0103, 0.7785], ["O", 0.4635, 0.9505, 0.9606], ["Nb", 0.649, 0.0451, 0.653], ["N", 0.4615, 0.0392, 0.8957], ["O", 0.6684, 0.8716, 0.6278], ["O", 0.3858, 0.5047, 0.7789], ["O", 0.376, 0.2489, 0.7972], ["O", 0.8711, 0.5187, 0.8392], ["O", 0.7714, 0.1115, 0.7198], ["O", 0.494, 0.511, 0.9628], ["O", 0.2484, 0.7503, 0.7507], ["N", 0.9686, 0.9606, 0.6259], ["O", 0.595, 0.3628, 0.8572], ["O", 0.9196, 0.3101, 0.8124], ["O", 0.7976, 0.6398, 0.9636], ["O", 0.8162, 0.3548, 0.7266], ["O", 0.9586, 0.2629, 0.761], ["O", 0.4411, 0.6842, 0.7356], ["O", 0.5305, 0.036, 0.6255], ["O", 0.0792, 0.3403, 0.8594], ["O", 0.6442, 0.3988, 0.8004], ["O", 0.6288, 0.1493, 0.6805], ["O", 0.6323, 0.1823, 0.7671], ["O", 0.8333, 0.2018, 0.6281], ["O", 0.5438, 0.8757, 0.672], ["Nb", 0.6267, 0.5059, 0.6499], ["Si", 0.3789, 0.8974, 0.76], ["O", 0.8081, 0.7097, 0.8151], ["O", 0.6397, 0.3815, 0.6259], ["N", 0.3803, 0.3094, 0.9121], ["Nb", 0.413, 0.153, 0.925], ["Nb", 0.2353, 0.5257, 0.8729], ["O", 0.3457, 0.4817, 0.8456], ["Nb", 0.0061, 0.2969, 0.9325], ["O", 0.8549, 0.0637, 0.6643], ["Nb", 0.5895, 0.1633, 0.8683], ["O", 0.5152, 0.5612, 0.6247], ["O", 0.2091, 0.145, 0.6863], ["Nb", 0.2605, 0.2424, 0.6526], ["N", 0.425, 0.7091, 0.869], ["Nb", 0.331, 0.4306, 0.9351], ["O", 0.9882, 0.6882, 0.9225], ["O", 0.3246, 0.6649, 0.9636], ["O", 0.3516, 0.6138, 0.6821], ["Nb", 0.7627, 0.8563, 0.816], ["O", 0.5246, 0.1318, 0.8289], ["O", 0.4791, 0.8591, 0.7788], ["Nb", 0.4821, 0.6986, 0.6534], ["Nb", 0.715, 0.5209, 0.8293], ["Nb", 0.8625, 0.4981, 0.9395], ["N", 0.1199, 0.2804, 0.6342], ["Nb", 0.6233, 0.1574, 0.7235], ["O", 0.7937, 0.2744, 0.8691], ["Nb", 0.2704, 0.6526, 0.7169], ["O", 0.9979, 0.5166, 0.9648], ["O", 0.561, 0.2845, 0.7206], ["N", 0.8145, 0.9188, 0.8541], ["O", 0.1148, 0.2468, 0.7977], ["O", 0.6588, 0.8016, 0.9637], ["Nb", 0.0445, 0.875, 0.9285], ["Nb", 0.6703, 0.6751, 0.9413], ["Nb", 0.5626, 0.4405, 0.8924], ["O", 0.1275, 0.4781, 0.7236], ["O", 0.1183, 0.796, 0.6257], ["Nb", 0.5009, 0.8789, 0.8922], ["O", 0.9155, 0.3924, 0.9166], ["O", 0.4331, 0.3871, 0.6638], ["O", 0.7059, 0.8054, 0.7711], ["O", 0.2586, 0.2293, 0.7422], ["O", 0.5203, 0.5854, 0.9125], ["Si", 0.1505, 0.1148, 0.7188], ["O", 0.9796, 0.517, 0.6256], ["N", 0.1734, 0.3247, 0.9586], ["O", 0.1896, 0.8169, 0.9611], ["O", 0.5939, 0.283, 0.9043], ["O", 0.6589, 0.6952, 0.6643], ["N", 0.2062, 0.4581, 0.9109], ["O", 0.4638, 0.9812, 0.7315], ["O", 0.0203, 0.9581, 0.9605], ["O", 0.0281, 0.9623, 0.8941], ["O", 0.7014, 0.4996, 0.6847], ["Si", 0.9874, 0.6563, 0.6381], ["O", 0.7114, 0.3641, 0.9608], ["Nb", 0.5113, 0.1832, 0.7932], ["O", 0.6648, 0.906, 0.9085], ["O", 0.3628, 0.6922, 0.6258], ["Nb", 0.9473, 0.274, 0.7207], ["O", 0.8354, 0.6566, 0.6286], ["O", 0.976, 0.3146, 0.6792], ["O", 0.6071, 0.5877, 0.8586], ["O", 0.401, 0.1756, 0.9629], ["O", 0.6456, 0.5327, 0.7471], ["Nb", 0.845, 0.8857, 0.6533], ["Nb", 0.0451, 0.7822, 0.7029], ["O", 0.3392, 0.7858, 0.9172], ["Si", 0.3261, 0.8028, 0.9507], ["O", 0.9493, 0.156, 0.9062], ["Nb", 0.7278, 0.4785, 0.7235], ["O", 0.6126, 0.0068, 0.8615], ["O", 0.122, 0.9596, 0.7251], ["O", 0.8817, 0.2006, 0.961], ["O", 0.9492, 0.8629, 0.6824], ["O", 0.2133, 0.7703, 0.6984], ["O", 0.1061, 0.5761, 0.8609], ["O", 0.9835, 0.6542, 0.6715], ["N", 0.5626, 0.7284, 0.8171], ["O", 0.3129, 0.1625, 0.6258], ["Nb", 0.8566, 0.9623, 0.8917], ["O", 0.8246, 0.8086, 0.919], ["Si", 0.4913, 0.634, 0.8469], ["Si", 0.9606, 0.2284, 0.6509], ["O", 0.8505, 0.0462, 0.7999], ["O", 0.9218, 0.6496, 0.7268], ["O", 0.0299, 0.1559, 0.7179]]}, "structure_after_r2scan": {"lattice_angstrom": [[9.567, 5.524, 0.0], [-9.567, 5.524, 0.0], [0.0, 0.0, 47.677]], "sites_fractional": [["Ga", 0.9963, 0.5028, 0.5881], ["Ga", 0.1596, 0.8302, 0.5893], ["Ga", 0.9973, 0.9979, 0.5886], ["Ga", 0.1555, 0.3255, 0.5919], ["Ga", 0.3316, 0.6692, 0.5875], ["Ga", 0.3292, 0.1659, 0.5863], ["Ga", 0.495, 0.5051, 0.5874], ["Ga", 0.6658, 0.839, 0.5886], ["Ga", 0.4992, 0.0023, 0.588], ["Ga", 0.6628, 0.3414, 0.5891], ["Ga", 0.8305, 0.6689, 0.5882], ["Ga", 0.8293, 0.172, 0.5884], ["N", 0.1655, 0.6675, 0.5747], ["N", 0.3293, 0.9973, 0.5758], ["N", 0.1621, 0.167, 0.575], ["N", 0.3223, 0.4948, 0.5761], ["N", 0.4997, 0.837, 0.5744], ["N", 0.4947, 0.3365, 0.5748], ["N", 0.6654, 0.6711, 0.5751], ["N", 0.8321, 0.0063, 0.5753], ["N", 0.6641, 0.1741, 0.5755], ["N", 0.8288, 0.5023, 0.5744], ["N", 0.9963, 0.8324, 0.5741], ["N", 0.9983, 0.3357, 0.5761], ["Ga", 0.1665, 0.667, 0.5341], ["Ga", 0.3324, 0.9986, 0.5343], ["Ga", 0.1654, 0.1671, 0.5342], ["Ga", 0.3307, 0.4983, 0.5346], ["Ga", 0.5004, 0.8339, 0.5338], ["Ga", 0.5, 0.3341, 0.5339], ["Ga", 0.6674, 0.6678, 0.5341], ["Ga", 0.8333, 0.0008, 0.5344], ["Ga", 0.6667, 0.1682, 0.5343], ["Ga", 0.8327, 0.5004, 0.534], ["Ga", 0.9996, 0.833, 0.5339], ["Ga", 0.0007, 0.3339, 0.5346], ["N", 0.0, 0.5, 0.5206], ["N", 0.1667, 0.8333, 0.5206], ["N", 0.0, 0.0, 0.5206], ["N", 0.1667, 0.3333, 0.5206], ["N", 0.3333, 0.6667, 0.5206], ["N", 0.3333, 0.1667, 0.5206], ["N", 0.5, 0.5, 0.5206], ["N", 0.6667, 0.8333, 0.5206], ["N", 0.5, 0.0, 0.5206], ["N", 0.6667, 0.3333, 0.5206], ["N", 0.8333, 0.6667, 0.5206], ["N", 0.8333, 0.1667, 0.5206], ["Ga", 0.0, 0.5, 0.4795], ["Ga", 0.1667, 0.8333, 0.4795], ["Ga", 0.0, 0.0, 0.4795], ["Ga", 0.1667, 0.3333, 0.4795], ["Ga", 0.3333, 0.6667, 0.4795], ["Ga", 0.3333, 0.1667, 0.4795], ["Ga", 0.5, 0.5, 0.4795], ["Ga", 0.6667, 0.8333, 0.4795], ["Ga", 0.5, 0.0, 0.4795], ["Ga", 0.6667, 0.3333, 0.4795], ["Ga", 0.8333, 0.6667, 0.4795], ["Ga", 0.8333, 0.1667, 0.4795], ["N", 0.1667, 0.6667, 0.4661], ["N", 0.3333, 1.0, 0.4661], ["N", 0.1667, 0.1667, 0.4661], ["N", 0.3333, 0.5, 0.4661], ["N", 0.5, 0.8333, 0.4661], ["N", 0.5, 0.3333, 0.4661], ["N", 0.6667, 0.6667, 0.4661], ["N", 0.8333, 1.0, 0.4661], ["N", 0.6667, 0.1667, 0.4661], ["N", 0.8333, 0.5, 0.4661], ["N", 0.0, 0.8333, 0.4661], ["N", 1.0, 0.3333, 0.4661], ["Ga", 0.1667, 0.6667, 0.4251], ["Ga", 0.3333, 1.0, 0.4251], ["Ga", 0.1667, 0.1667, 0.4251], ["Ga", 0.3333, 0.5, 0.4251], ["Ga", 0.5, 0.8333, 0.4251], ["Ga", 0.5, 0.3333, 0.4251], ["Ga", 0.6667, 0.6667, 0.4251], ["Ga", 0.8333, 1.0, 0.4251], ["Ga", 0.6667, 0.1667, 0.4251], ["Ga", 0.8333, 0.5, 0.4251], ["Ga", 0.0, 0.8333, 0.4251], ["Ga", 1.0, 0.3333, 0.4251], ["N", 0.0, 0.5, 0.4116], ["N", 0.1667, 0.8333, 0.4116], ["N", 0.0, 0.0, 0.4116], ["N", 0.1667, 0.3333, 0.4116], ["N", 0.3333, 0.6667, 0.4116], ["N", 0.3333, 0.1667, 0.4116], ["N", 0.5, 0.5, 0.4116], ["N", 0.6667, 0.8333, 0.4116], ["N", 0.5, 0.0, 0.4116], ["N", 0.6667, 0.3333, 0.4116], ["N", 0.8333, 0.6667, 0.4116], ["N", 0.8333, 0.1667, 0.4116], ["Ga", 0.0, 0.5, 0.3706], ["Ga", 0.1667, 0.8333, 0.3706], ["Ga", 0.0, 0.0, 0.3706], ["Ga", 0.1667, 0.3333, 0.3706], ["Ga", 0.3333, 0.6667, 0.3706], ["Ga", 0.3333, 0.1667, 0.3706], ["Ga", 0.5, 0.5, 0.3706], ["Ga", 0.6667, 0.8333, 0.3706], ["Ga", 0.5, 0.0, 0.3706], ["Ga", 0.6667, 0.3333, 0.3706], ["Ga", 0.8333, 0.6667, 0.3706], ["Ga", 0.8333, 0.1667, 0.3706], ["N", 0.1667, 0.6667, 0.3572], ["N", 0.3333, 1.0, 0.3572], ["N", 0.1667, 0.1667, 0.3572], ["N", 0.3333, 0.5, 0.3572], ["N", 0.5, 0.8333, 0.3572], ["N", 0.5, 0.3333, 0.3572], ["N", 0.6667, 0.6667, 0.3572], ["N", 0.8333, 1.0, 0.3572], ["N", 0.6667, 0.1667, 0.3572], ["N", 0.8333, 0.5, 0.3572], ["N", 0.0, 0.8333, 0.3572], ["N", 1.0, 0.3333, 0.3572], ["H", 0.3333, 1.0, 0.3358], ["H", 0.1667, 0.1667, 0.3358], ["H", 0.3333, 0.5, 0.3358], ["H", 0.5, 0.8333, 0.3358], ["H", 0.6667, 0.6667, 0.3358], ["H", 0.6667, 0.1667, 0.3358], ["H", 0.8333, 0.5, 0.3358], ["H", 0.0, 0.8333, 0.3358], ["H", 1.0, 0.3333, 0.3358], ["Ga", 0.004, 0.5024, 0.0036], ["Ga", 0.1705, 0.8288, 0.9991], ["Ga", 0.0062, 0.9935, 0.998], ["Ga", 0.1695, 0.3297, 0.9984], ["Ga", 0.3352, 0.6635, 0.0018], ["Ga", 0.3423, 0.1654, 0.9995], ["Ga", 0.5017, 0.4997, 0.0012], ["Ga", 0.6679, 0.8315, 0.0015], ["Ga", 0.4993, 0.9953, 0.998], ["Ga", 0.6722, 0.3347, 0.9987], ["Ga", 0.8314, 0.6617, 0.0019], ["Ga", 0.8411, 0.169, 0.9986], ["N", 0.1713, 0.6677, 0.0152], ["N", 0.3353, 0.9972, 0.0132], ["N", 0.1712, 0.1626, 0.0118], ["N", 0.3332, 0.4955, 0.0138], ["N", 0.5035, 0.8337, 0.0139], ["N", 0.5059, 0.3342, 0.0132], ["N", 0.6673, 0.6654, 0.0149], ["N", 0.8405, 0.0002, 0.0116], ["N", 0.6691, 0.1635, 0.011], ["N", 0.8335, 0.4974, 0.0151], ["N", 0.0028, 0.8277, 0.013], ["N", 0.0054, 0.3333, 0.0135], ["Ga", 0.1676, 0.6678, 0.0552], ["Ga", 0.3336, 0.9994, 0.054], ["Ga", 0.1675, 0.1661, 0.0535], ["Ga", 0.3328, 0.4991, 0.0545], ["Ga", 0.5004, 0.8341, 0.0545], ["Ga", 0.5011, 0.3335, 0.0542], ["Ga", 0.6665, 0.6663, 0.0551], ["Ga", 0.835, 0.0005, 0.0536], ["Ga", 0.6666, 0.1659, 0.0532], ["Ga", 0.8325, 0.4994, 0.0552], ["Ga", 0.001, 0.8328, 0.0541], ["Ga", 0.0011, 0.333, 0.0544], ["N", 0.0, 0.5, 0.0679], ["N", 0.1667, 0.8333, 0.0679], ["N", 0.0, 0.0, 0.0679], ["N", 0.1667, 0.3333, 0.0679], ["N", 0.3333, 0.6667, 0.0679], ["N", 0.3333, 0.1667, 0.0679], ["N", 0.5, 0.5, 0.0679], ["N", 0.6667, 0.8333, 0.0679], ["N", 0.5, 0.0, 0.0679], ["N", 0.6667, 0.3333, 0.0679], ["N", 0.8333, 0.6667, 0.0679], ["N", 0.8333, 0.1667, 0.0679], ["Ga", 0.0, 0.5, 0.1089], ["Ga", 0.1667, 0.8333, 0.1089], ["Ga", 0.0, 0.0, 0.1089], ["Ga", 0.1667, 0.3333, 0.1089], ["Ga", 0.3333, 0.6667, 0.1089], ["Ga", 0.3333, 0.1667, 0.1089], ["Ga", 0.5, 0.5, 0.1089], ["Ga", 0.6667, 0.8333, 0.1089], ["Ga", 0.5, 0.0, 0.1089], ["Ga", 0.6667, 0.3333, 0.1089], ["Ga", 0.8333, 0.6667, 0.1089], ["Ga", 0.8333, 0.1667, 0.1089], ["N", 0.1667, 0.6667, 0.1224], ["N", 0.3333, 1.0, 0.1224], ["N", 0.1667, 0.1667, 0.1224], ["N", 0.3333, 0.5, 0.1224], ["N", 0.5, 0.8333, 0.1224], ["N", 0.5, 0.3333, 0.1224], ["N", 0.6667, 0.6667, 0.1224], ["N", 0.8333, 1.0, 0.1224], ["N", 0.6667, 0.1667, 0.1224], ["N", 0.8333, 0.5, 0.1224], ["N", 0.0, 0.8333, 0.1224], ["N", 1.0, 0.3333, 0.1224], ["Ga", 0.1667, 0.6667, 0.1634], ["Ga", 0.3333, 1.0, 0.1634], ["Ga", 0.1667, 0.1667, 0.1634], ["Ga", 0.3333, 0.5, 0.1634], ["Ga", 0.5, 0.8333, 0.1634], ["Ga", 0.5, 0.3333, 0.1634], ["Ga", 0.6667, 0.6667, 0.1634], ["Ga", 0.8333, 1.0, 0.1634], ["Ga", 0.6667, 0.1667, 0.1634], ["Ga", 0.8333, 0.5, 0.1634], ["Ga", 0.0, 0.8333, 0.1634], ["Ga", 1.0, 0.3333, 0.1634], ["N", 0.0, 0.5, 0.1768], ["N", 0.1667, 0.8333, 0.1768], ["N", 0.0, 0.0, 0.1768], ["N", 0.1667, 0.3333, 0.1768], ["N", 0.3333, 0.6667, 0.1768], ["N", 0.3333, 0.1667, 0.1768], ["N", 0.5, 0.5, 0.1768], ["N", 0.6667, 0.8333, 0.1768], ["N", 0.5, 0.0, 0.1768], ["N", 0.6667, 0.3333, 0.1768], ["N", 0.8333, 0.6667, 0.1768], ["N", 0.8333, 0.1667, 0.1768], ["Ga", 0.0, 0.5, 0.2179], ["Ga", 0.1667, 0.8333, 0.2179], ["Ga", 0.0, 0.0, 0.2179], ["Ga", 0.1667, 0.3333, 0.2179], ["Ga", 0.3333, 0.6667, 0.2179], ["Ga", 0.3333, 0.1667, 0.2179], ["Ga", 0.5, 0.5, 0.2179], ["Ga", 0.6667, 0.8333, 0.2179], ["Ga", 0.5, 0.0, 0.2179], ["Ga", 0.6667, 0.3333, 0.2179], ["Ga", 0.8333, 0.6667, 0.2179], ["Ga", 0.8333, 0.1667, 0.2179], ["N", 0.1667, 0.6667, 0.2313], ["N", 0.3333, 1.0, 0.2313], ["N", 0.1667, 0.1667, 0.2313], ["N", 0.3333, 0.5, 0.2313], ["N", 0.5, 0.8333, 0.2313], ["N", 0.5, 0.3333, 0.2313], ["N", 0.6667, 0.6667, 0.2313], ["N", 0.8333, 1.0, 0.2313], ["N", 0.6667, 0.1667, 0.2313], ["N", 0.8333, 0.5, 0.2313], ["N", 0.0, 0.8333, 0.2313], ["N", 1.0, 0.3333, 0.2313], ["H", 0.3333, 1.0, 0.2527], ["H", 0.1667, 0.1667, 0.2527], ["H", 0.3333, 0.5, 0.2527], ["H", 0.5, 0.8333, 0.2527], ["H", 0.6667, 0.6667, 0.2527], ["H", 0.6667, 0.1667, 0.2527], ["H", 0.8333, 0.5, 0.2527], ["H", 0.0, 0.8333, 0.2527], ["H", 1.0, 0.3333, 0.2527], ["Si", 0.9581, 0.1923, 0.7909], ["Nb", 0.2864, 0.2949, 0.775], ["Nb", 0.959, 0.3747, 0.847], ["O", 0.2489, 0.0008, 0.9188], ["O", 0.7269, 0.5365, 0.9147], ["Nb", 0.5495, 0.6858, 0.768], ["O", 0.3854, 0.9847, 0.7817], ["O", 0.4682, 0.9585, 0.9596], ["Nb", 0.6513, 0.0468, 0.655], ["N", 0.477, 0.0373, 0.8951], ["O", 0.6718, 0.8535, 0.6274], ["O", 0.3956, 0.4839, 0.7767], ["O", 0.38, 0.2213, 0.7926], ["O", 0.875, 0.4951, 0.8366], ["O", 0.7714, 0.1013, 0.7197], ["O", 0.4974, 0.5108, 0.9623], ["O", 0.2672, 0.735, 0.7525], ["N", 0.9824, 0.969, 0.6271], ["O", 0.6103, 0.3568, 0.8572], ["O", 0.9228, 0.2886, 0.8117], ["O", 0.7967, 0.639, 0.9634], ["O", 0.8197, 0.3483, 0.7245], ["O", 0.9588, 0.247, 0.7597], ["O", 0.4477, 0.6661, 0.7329], ["O", 0.5347, 0.0275, 0.6262], ["O", 0.0929, 0.3281, 0.8575], ["O", 0.6503, 0.3942, 0.798], ["O", 0.6188, 0.1468, 0.6819], ["O", 0.6541, 0.1645, 0.7683], ["O", 0.8305, 0.1979, 0.6281], ["O", 0.5541, 0.8732, 0.672], ["Nb", 0.6128, 0.4914, 0.652], ["Si", 0.4056, 0.8784, 0.7612], ["O", 0.834, 0.7022, 0.8161], ["O", 0.6397, 0.3813, 0.6263], ["N", 0.3926, 0.3027, 0.9111], ["Nb", 0.4261, 0.1489, 0.9251], ["Nb", 0.2455, 0.5142, 0.8709], ["O", 0.3573, 0.4691, 0.8444], ["Nb", 0.0135, 0.2905, 0.9315], ["O", 0.8505, 0.0561, 0.6637], ["Nb", 0.6067, 0.1634, 0.8684], ["O", 0.5047, 0.5466, 0.6254], ["O", 0.2047, 0.1187, 0.6846], ["Nb", 0.2511, 0.2243, 0.6521], ["N", 0.4338, 0.6988, 0.8663], ["Nb", 0.3389, 0.4212, 0.9339], ["O", 0.9946, 0.6892, 0.9224], ["O", 0.3279, 0.6724, 0.9638], ["O", 0.3494, 0.6136, 0.6808], ["Nb", 0.7776, 0.8403, 0.8144], ["O", 0.5448, 0.1352, 0.8288], ["O", 0.5122, 0.8356, 0.7753], ["Nb", 0.4828, 0.6937, 0.6528], ["Nb", 0.7254, 0.5113, 0.8279], ["Nb", 0.8663, 0.4983, 0.9394], ["N", 0.1177, 0.2736, 0.6341], ["Nb", 0.6327, 0.1481, 0.7249], ["O", 0.8109, 0.2673, 0.8704], ["Nb", 0.2759, 0.6413, 0.7179], ["O", 0.9986, 0.5335, 0.9661], ["O", 0.5658, 0.2813, 0.7324], ["N", 0.8196, 0.9033, 0.853], ["O", 0.1231, 0.2347, 0.7956], ["O", 0.6599, 0.8, 0.9633], ["Nb", 0.0559, 0.876, 0.9286], ["Nb", 0.6748, 0.6779, 0.94], ["Nb", 0.5733, 0.4349, 0.8919], ["O", 0.135, 0.4627, 0.7241], ["O", 0.1184, 0.7924, 0.6264], ["Nb", 0.5096, 0.87, 0.8897], ["O", 0.9293, 0.3948, 0.9181], ["O", 0.4215, 0.3719, 0.6649], ["O", 0.7361, 0.792, 0.7704], ["O", 0.2546, 0.2124, 0.7392], ["O", 0.5248, 0.5786, 0.9116], ["Si", 0.1402, 0.0996, 0.7166], ["O", 0.9732, 0.5143, 0.6254], ["N", 0.1814, 0.3241, 0.9583], ["O", 0.1958, 0.8231, 0.96], ["O", 0.6098, 0.282, 0.9048], ["O", 0.6499, 0.6773, 0.6656], ["N", 0.2139, 0.4451, 0.9092], ["O", 0.4758, 0.9696, 0.7322], ["O", 0.0304, 0.9608, 0.9603], ["O", 0.0369, 0.9599, 0.8937], ["O", 0.6845, 0.4724, 0.6871], ["Si", 0.9836, 0.6541, 0.6384], ["O", 0.7165, 0.3628, 0.9608], ["Nb", 0.5276, 0.1707, 0.7923], ["O", 0.6681, 0.8874, 0.9071], ["O", 0.3662, 0.693, 0.6252], ["Nb", 0.9513, 0.2758, 0.7201], ["O", 0.8358, 0.663, 0.6291], ["O", 0.9682, 0.3081, 0.6784], ["O", 0.6175, 0.5782, 0.8583], ["O", 0.4043, 0.1785, 0.9626], ["O", 0.6248, 0.5534, 0.7428], ["Nb", 0.8468, 0.8765, 0.6518], ["Nb", 0.0326, 0.7644, 0.7042], ["O", 0.3519, 0.7863, 0.9164], ["Si", 0.3333, 0.8084, 0.9494], ["O", 0.9512, 0.1487, 0.9054], ["Nb", 0.7086, 0.4714, 0.726], ["O", 0.6249, 0.002, 0.8609], ["O", 0.1012, 0.9424, 0.7249], ["O", 0.8898, 0.1998, 0.9606], ["O", 0.9384, 0.8463, 0.6818], ["O", 0.1994, 0.7529, 0.7022], ["O", 0.1137, 0.5615, 0.8593], ["O", 0.9759, 0.6432, 0.6718], ["N", 0.5784, 0.702, 0.8141], ["O", 0.3175, 0.1591, 0.6251], ["Nb", 0.8644, 0.9549, 0.8903], ["O", 0.8374, 0.8103, 0.9198], ["Si", 0.5024, 0.6216, 0.8448], ["Si", 0.9573, 0.2208, 0.6506], ["O", 0.8622, 0.0303, 0.7984], ["O", 0.9064, 0.6324, 0.7284], ["O", 0.0292, 0.1519, 0.7142]]}, "definitions": "The barrier for holes is the channel's valence edge less the insulator's, and that for electrons is the insulator's conduction edge less the channel's. By our own rule, the glass's valence edge passes over one filled level for every 20 anions, which in oxides usually puts it 0.2 to 0.7 eV under the highest, and with nitrogen can put it further. Its conduction edge passes over up to as many empty levels that are spread over fewer than ten atoms.", "run_times": ["r²SCAN and HSE06 on the channel's crystal (4 atoms): 11 s on 16 vCPUs (Intel Xeon).", "melt, quench and vibrations of the glass with PET-MAD, 6 runs (102 atoms): 1,861 to 2,656 s each on 4 vCPUs (AMD EPYC).", "r²SCAN relaxation of the glass in the DFT code, 5 runs (102 atoms): 194 to 635 s each on 16 vCPUs (AMD EPYC).", "levels of the glass in the DFT code, once with HSE06 and twice with dielectric-dependent PBE0, 5 runs (102 atoms): 323 to 523 s each on 16 vCPUs (AMD EPYC).", "r²SCAN relaxation of the glass in the DFT code, with no result: 286 s on 16 vCPUs (AMD EPYC).", "melt and quench of the insulator on the channel with PET-MAD, 10 runs (288 atoms): 863 to 3,225 s each on 16 vCPUs (AMD EPYC, Intel Xeon).", "r²SCAN relaxation of the stack in the DFT code, 10 runs (378 atoms): 411 to 920 s each on 16 vCPUs (AMD EPYC, Intel Xeon)."]}